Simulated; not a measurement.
{"formula": "GaRuF6", "space_group": "R-3", "property": "refractive index and optical absorption", "method": {"name": "r²SCAN by independent particles, moved to HSE06's gap, without excitons, local fields, phonons or spin–orbit coupling", "program": "dft", "known_error": "We have no test on magnets, and in our tests on 54 other crystals with direct gaps over 1.2 eV, it missed the refractive index measured below the gap by 3% on average."}, "notes": ["The onsets share the error of HSE06's gap. In our one test on a magnet of a 4d or 5d metal HSE06's gap was about 2 eV wider than the measured one, and in 44 magnetic insulators of 3d metals it missed by 0.7 eV on average.", "The remaining notes are on the crystal's structure and ground state.", "r²SCAN can choose the wrong magnetic order, or give one to a crystal that really has none."], "caution": "Some of these results are doubtful; see the notes after them.", "values": {"refractive_index_at_long_wavelengths": 1.62, "electronic_permittivity": 2.63, "refractive_index_at_589_nm": 1.64, "refractive_index_at_589_nm_by_polarisation": {"across c": 1.64, "along c": 1.65}, "birefringence_at_long_wavelengths": 0.003, "birefringence_at_589_nm": 0.006, "abbe_number": 33, "onset_of_direct_absorption_at_1_per_μm_eV": 2.85, "onset_above_band_gap_eV": 0.05, "onset_of_direct_absorption_at_10_per_μm_eV": 4.52, "direct_absorption_at_589_nm_per_μm": 0, "efficiency_of_an_ideal_solar_cell_0.5_μm_thick_by_direct_absorption_percent": 2.2}, "structure": {"cell": {"a": 4.955, "c": 13.423}, "sites": [["Ga", "3a", 0, 0, 0], ["Ru", "3b", 0, 0, 0.5], ["F", "18f", 0.0107, 0.3638, 0.7474]], "relaxed_in": "r²SCAN", "starting_structure": "a calculated one from the Alexandria database"}, "ground_state": {"method": "r²SCAN", "program": "dft", "energy_above_hull_meV_per_atom": 30, "magnetic_order": "ferromagnetic", "kind_of_order_is_decided_in_this_method": false}, "notes_on_the_results": {"notes": ["Every transition is moved up by 1.92 eV, which makes the least direct gap 2.84 eV, as in HSE06. The band gap in HSE06 is 2.80 eV, and without phonons nothing is absorbed between the two.", "The transition across r²SCAN's least direct gap, at Γ, is forbidden or nearly so: its Kane energy 2|p|²/m is under 0.01 eV. No transition at that point up to 3.0 eV higher has a mean Kane energy of 1 eV.", "Some polarisation reaches 1 per μm at 2.84 eV, and each has done so by 2.96 eV. But they don't all reach it at once until 4.29 eV. By axis, it is first reached at 2.96 eV across c and 2.84 eV along c.", "Up to 10 eV, the mean ε₂, smoothed by 0.1 eV, has peaks of 0.80 at 4.6 eV, 1.4 at 7.1 eV and 3.6 at 9.0 eV.", "Sunlight (AM1.5G) offers 3.1 mA/cm² above the band gap of 2.80 eV, of which a film 500 nm thick on a mirror, with no reflection at its front, absorbs 1.0. With only the radiative loss of a perfect absorber with that gap, a film's efficiency would be 2.2%. That is as uncertain as the absorption near the edge.", "The shift exceeds the gap that it corrects, so the strength of the absorption near the edge is uncertain. Where that absorption is strong, the index is uncertain too, even at long wavelengths. In a magnet one shift for all transitions is crude, and those within an ion's own shell, which colour many such crystals, are missing.", "The remaining notes are on the crystal's structure and ground state.", "The magnetic order is undecided, since the lowest states are too close to rank with confidence.", "Without a U, the gap in r²SCAN of a compound with moments on an open d shell can be several times too narrow.", "The ground state leaves out spin–orbit coupling, which is strong on Ru, and can change or remove the moments, and with them the order and any gap."]}, "run_times": {"this_property": ["HSE06 single point with band energies (8 atoms, 81 k-points, bands at 4 k-points, spin-polarised): 32 s on 16 vCPUs (Intel Xeon).", "r²SCAN single point with independent-particle optics (8 atoms, 8×8×8 k-mesh, 64 bands, k·p interpolation between the k-points, spin-polarised): 1.9 min on 4 vCPUs (Intel Xeon).", "r²SCAN single point with independent-particle optics (8 atoms, 8×8×8 k-mesh, 1 k-point for the optics, 16 empty bands, spin-polarised): 89 s on 4 vCPUs (Intel Xeon).", "Together these used 22 vCPU-minutes."]}}